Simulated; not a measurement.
{"formula": "Cm5Ru2O12", "space_group": "C2/m", "property": "electric field gradients and quadrupole couplings", "method": {"name": "r²SCAN", "program": "dft", "known_error": "In our tests on 74 crystals, none a known magnet or with a U, 83 quadrupole couplings lay typically 10% from the measured ones, but small ones can be far off, and in four salts with nearly degenerate d orbitals Fe's Mössbauer splittings were mostly 1.6 to 3 times too large."}, "notes": ["The gradients are for atoms at rest. Vzz is the tensor's principal value of largest size. A coupling is the size of eQVzz/h, for the isotope's tabulated quadrupole moment Q (Stone, IAEA, INDC(NDS)-0833, 2021). A site's number counts its element's sites in the structure's order.", "Spin–orbit coupling is left out, which can move the gradients at and beside Cm. In our tests it moved some heavy elements' by next to nothing, and Bi's in Bi₂Se₃ by over half.", "The remaining notes are on the crystal's structure and ground state.", "Nearly all the compounds of Cm from which the hull is built are copies of like elements' compounds, so a missing competing phase is likelier than usual.", "The ground state's band edges weren't searched for again with spin–orbit coupling, so its gap with that may be too wide. The ground state's two gaps alone don't show whether spin–orbit coupling has inverted the bands.", "With spin–orbit coupling a gap in r²SCAN is usually too narrow, unless the bands are inverted, so it needn't be nearer the real one than the gap without.", "The magnetic orders were compared without spin–orbit coupling, which is strong on Ru, and can change which is lowest.", "r²SCAN can choose the wrong magnetic order, or give one to a crystal that really has none."], "caution": "Some of these results are doubtful; see the notes after them.", "values": {"sites": {"Cm1": {"Vzz_1e21_V_per_m2": null}, "Cm2": {"Vzz_1e21_V_per_m2": null}, "Cm3": {"Vzz_1e21_V_per_m2": null}, "Ru": {"Vzz_1e21_V_per_m2": -2.5, "asymmetry": 0.83, "isotope": "101Ru", "quadrupole_coupling_size_MHz": 27.8, "highest_NQR_line_MHz": 7.57}, "O1": {"Vzz_1e21_V_per_m2": -7.86, "asymmetry": 0.41, "Vzz_axis": "at 90° to its shortest bond (to Ru)", "isotope": "17O", "quadrupole_coupling_size_MHz": 4.87, "highest_NQR_line_MHz": 1.42}, "O2": {"Vzz_1e21_V_per_m2": -5.79, "asymmetry": 0.72, "Vzz_axis": "at 90° to its shortest bond (to Ru)", "isotope": "17O", "quadrupole_coupling_size_MHz": 3.58, "highest_NQR_line_MHz": 0.993}, "O3": {"Vzz_1e21_V_per_m2": -0.81, "asymmetry": 0.24, "Vzz_axis": "at 27° to its shortest bond (to Cm)", "isotope": "17O", "quadrupole_coupling_size_MHz": 0.501, "highest_NQR_line_MHz": 0.149}, "O4": {"Vzz_1e21_V_per_m2": 4.5, "asymmetry": 0.34, "Vzz_axis": "towards a neighbouring Ru", "isotope": "17O", "quadrupole_coupling_size_MHz": 2.79, "highest_NQR_line_MHz": 0.818}}}, "structure": {"cell": {"a": 12.641, "b": 5.897, "c": 7.537, "beta": 107.41}, "sites": [["Cm", "2a", 0, 0, 0], ["Cm", "4i", 0.3061, 0, 0.1429], ["Cm", "4i", 0.3091, 0, 0.6671], ["Ru", "4h", 0, 0.2357, 0.5], ["O", "4i", 0.0005, 0, 0.6877], ["O", "4i", 0.5, 0, 0.3246], ["O", "8j", 0.1547, 0.2513, 0.0769], ["O", "8j", 0.1606, 0.2546, 0.58]], "relaxed_in": "r²SCAN", "starting_structure": "a guess, made by putting other elements into another crystal's structure, with its cell estimated from like compounds, by learned potentials and a fit to DFT's volumes"}, "ground_state": {"method": "r²SCAN", "program": "dft", "energy_above_hull_meV_per_atom": 0, "magnetic_order": "antiferromagnetic"}, "notes_on_the_results": {"notes": ["In 10²¹ V/m², Vzz comes out as −38.0 (asymmetry 0.61) at Cm1, +5.97 (asymmetry 0.98) at Cm2 and −5.69 (asymmetry 0.15) at Cm3. That isn't given as a value, since the f shell may be partly filled, and this calculation can't be relied on for which of its orbitals are filled.", "By Löwdin's projections, O1's p orbital along the axis of Vzz holds 1.75 electrons, and the two across it 1.56 each on average; O2's p orbital along the axis of Vzz holds 1.70 electrons, and the two across it 1.60 each on average; O4's p orbital along the axis of Vzz holds 1.56 electrons, and the two across it 1.67 each on average. These counts move charge from anions to cations, so they compare only between sites with like neighbours, and to about 0.03 electron. In our tests an imbalance of under 0.2 electron followed the gradient poorly.", "The gradients are those of the magnetic state, whose order, uneven filling of the orbitals or slight distortion can give a site a gradient or an asymmetry that the structure's symmetry forbids. Where it makes a site's atoms differ, the largest is given. Vzz runs from −7.86 to −7.46 at O1 and from −5.79 to +5.97 at Cm2. An NQR line leaves out the hyperfine field of that order, which would split it.", "Where the asymmetry is near 1, Vzz's sign and axis say little.", "The remaining notes are on the crystal's structure and ground state.", "Without a U, the gap in r²SCAN of a compound with moments on an open d shell can be several times too narrow."]}, "run_times": {"this_property": ["r²SCAN single point with electric field gradients (38 atoms, 100 k-points, spin-polarised): 3.5 min on 16 vCPUs (AMD EPYC).", "r²SCAN single point (38 atoms, 100 k-points, spin-polarised): 6.6 min on 16 vCPUs (Intel Xeon).", "Together these used 2.7 vCPU-hours."]}}